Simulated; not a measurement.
{"material": "amorphous Sm₂O₃ on GaN", "family": "amorphous insulators on GaN and silicon carbide", "design": {"channel": "GaN", "host": "Sm", "guest": null, "share": 0.1, "nitrogen": 0}, "what": "one periodic stack of amorphous Sm₂O₃ and GaN(0001), with two interfaces", "formula": "Ga120Sm40H18N120O69", "method": "Quenched from the melt with the learned potential PET-MAD, and partly relaxed in r²SCAN (our DFT code) with the channel's inner planes held. The barriers use this stack's line-up, HSE06 edges for the channel, and dielectric-dependent PBE0 edges for the vibrating glass. The channel is two mirrored halves, whose backs are capped with hydrogen and face each other across a gap.", "check_against_measurements": {"summary": "Barriers for holes were compared with 18 photoemission values from three groups, mostly of simple oxides on GaN. A change of insulator within one group's values was 0.63 eV off, against 1.03 eV for predicting no change, but among the metal oxides alone it was hardly better than predicting no change. Barriers for electrons failed the same check (1.6 eV off, no better than no change), and oxynitrides, the interface's own dipole and the other properties are unchecked.", "properties": {"barrier for holes": {"bar": "missed, with an error in a change of 0.63 eV, where 0.5 was allowed and predicting no change gives 1.03", "least_change_taken_as_resolved": "0.65 eV"}}, "failed": {"barrier for electrons": "an error in a change of 1.63 eV, against a bar of 0.50 and 1.60 for predicting no change"}}, "known_limit": "Against 12 measured cases on GaN and SiC, ten of this method's conduction edges were within about 0.8 eV, as often high as low. MgO's was about 3 eV too low, and that of an oxide of Al and Ti 1.5 eV too high. So a change in the barrier for electrons between insulators was no better than predicting none. Where our DFT code holds a lanthanide's 4f shell in the core, it uses pslibrary's PAW files with an added f projector. That projector was set by agreement with VASP, so a repeat in VASP isn't wholly independent.", "caveats": ["The learned potential treated Sm as Y. DFT has Sm with its 4f shell in the core, so the edges leave out any 4f levels.", "By our own rule, a cell is partly crystallised if its cations' strongest Bragg peak is over half a perfect crystal's. Glassy ones have 0.15 to 0.4 of it, and some lie between.", "The hybrid's gaps of these glasses can miss those of real films by about 2 eV either way. Silica's is 9.9 eV against a measured 8.9 (Afanas'ev and Stesmans, 2000), and MgO's barriers on GaN are 2.3 eV for holes and 0.1 for electrons, against a measured 1.2 and 2.8 (Supardan and colleagues, 2019)."], "quench_ps": 13.8, "partly_crystallised": false, "strongest_bragg_peak_of_the_cations": 0.384, "barriers_ev": {"electrons": 1.818, "holes": 0.041}, "r2scan_gap_at_one_k_point_ev": 1.4, "largest_force_left_ev_angstrom": 0.178, "structure_from_learned_potential": {"lattice_angstrom": [[9.567, 5.524, 0.0], [-9.567, 5.524, 0.0], [0.0, 0.0, 45.939]], "sites_fractional": [["Ga", 0.9969, 0.4975, 0.6093], ["Ga", 0.1678, 0.8292, 0.609], ["Ga", 0.0002, 0.0014, 0.6133], ["Ga", 0.1647, 0.3405, 0.6125], ["Ga", 0.34, 0.6651, 0.6106], ["Ga", 0.3282, 0.1669, 0.6134], ["Ga", 0.4985, 0.4922, 0.6137], ["Ga", 0.6694, 0.8352, 0.611], ["Ga", 0.4994, 0.0, 0.6031], ["Ga", 0.6657, 0.3294, 0.6133], ["Ga", 0.8321, 0.6647, 0.6034], ["Ga", 0.8327, 0.1619, 0.6116], ["N", 0.17, 0.6626, 0.5962], ["N", 0.3324, 0.0026, 0.5967], ["N", 0.1644, 0.1686, 0.5981], ["N", 0.3377, 0.4984, 0.5971], ["N", 0.5026, 0.8342, 0.5961], ["N", 0.499, 0.3282, 0.5983], ["N", 0.6629, 0.663, 0.5974], ["N", 0.8353, 0.9978, 0.5967], ["N", 0.6678, 0.1665, 0.5966], ["N", 0.8275, 0.4956, 0.596], ["N", 0.0004, 0.8339, 0.5971], ["N", 0.9954, 0.3303, 0.5964], ["Ga", 0.1674, 0.6655, 0.554], ["Ga", 0.3322, 0.0016, 0.5535], ["Ga", 0.1664, 0.1675, 0.5554], ["Ga", 0.3336, 0.4987, 0.5547], ["Ga", 0.5001, 0.8317, 0.5532], ["Ga", 0.4998, 0.3327, 0.5554], ["Ga", 0.6637, 0.6655, 0.5539], ["Ga", 0.8343, 0.0002, 0.5545], ["Ga", 0.6692, 0.1689, 0.5537], ["Ga", 0.8324, 0.4976, 0.5533], ["Ga", 0.0012, 0.8356, 0.5536], ["Ga", 0.0001, 0.3325, 0.5543], ["N", 0.0, 0.5, 0.5403], ["N", 0.1667, 0.8333, 0.5403], ["N", 0.0, 0.0, 0.5403], ["N", 0.1667, 0.3333, 0.5403], ["N", 0.3333, 0.6667, 0.5403], ["N", 0.3333, 0.1667, 0.5403], ["N", 0.5, 0.5, 0.5403], ["N", 0.6667, 0.8333, 0.5403], ["N", 0.5, 0.0, 0.5403], ["N", 0.6667, 0.3333, 0.5403], ["N", 0.8333, 0.6667, 0.5403], ["N", 0.8333, 0.1667, 0.5403], ["Ga", 0.0, 0.5, 0.4977], ["Ga", 0.1667, 0.8333, 0.4977], ["Ga", 0.0, 0.0, 0.4977], ["Ga", 0.1667, 0.3333, 0.4977], ["Ga", 0.3333, 0.6667, 0.4977], ["Ga", 0.3333, 0.1667, 0.4977], ["Ga", 0.5, 0.5, 0.4977], ["Ga", 0.6667, 0.8333, 0.4977], ["Ga", 0.5, 0.0, 0.4977], ["Ga", 0.6667, 0.3333, 0.4977], ["Ga", 0.8333, 0.6667, 0.4977], ["Ga", 0.8333, 0.1667, 0.4977], ["N", 0.1667, 0.6667, 0.4838], ["N", 0.3333, 1.0, 0.4838], ["N", 0.1667, 0.1667, 0.4838], ["N", 0.3333, 0.5, 0.4838], ["N", 0.5, 0.8333, 0.4838], ["N", 0.5, 0.3333, 0.4838], ["N", 0.6667, 0.6667, 0.4838], ["N", 0.8333, 1.0, 0.4838], ["N", 0.6667, 0.1667, 0.4838], ["N", 0.8333, 0.5, 0.4838], ["N", 0.0, 0.8333, 0.4838], ["N", 1.0, 0.3333, 0.4838], ["Ga", 0.1667, 0.6667, 0.4412], ["Ga", 0.3333, 1.0, 0.4412], ["Ga", 0.1667, 0.1667, 0.4412], ["Ga", 0.3333, 0.5, 0.4412], ["Ga", 0.5, 0.8333, 0.4412], ["Ga", 0.5, 0.3333, 0.4412], ["Ga", 0.6667, 0.6667, 0.4412], ["Ga", 0.8333, 1.0, 0.4412], ["Ga", 0.6667, 0.1667, 0.4412], ["Ga", 0.8333, 0.5, 0.4412], ["Ga", 0.0, 0.8333, 0.4412], ["Ga", 1.0, 0.3333, 0.4412], ["N", 0.0, 0.5, 0.4272], ["N", 0.1667, 0.8333, 0.4272], ["N", 0.0, 0.0, 0.4272], ["N", 0.1667, 0.3333, 0.4272], ["N", 0.3333, 0.6667, 0.4272], ["N", 0.3333, 0.1667, 0.4272], ["N", 0.5, 0.5, 0.4272], ["N", 0.6667, 0.8333, 0.4272], ["N", 0.5, 0.0, 0.4272], ["N", 0.6667, 0.3333, 0.4272], ["N", 0.8333, 0.6667, 0.4272], ["N", 0.8333, 0.1667, 0.4272], ["Ga", 0.0, 0.5, 0.3846], ["Ga", 0.1667, 0.8333, 0.3846], ["Ga", 0.0, 0.0, 0.3846], ["Ga", 0.1667, 0.3333, 0.3846], ["Ga", 0.3333, 0.6667, 0.3846], ["Ga", 0.3333, 0.1667, 0.3846], ["Ga", 0.5, 0.5, 0.3846], ["Ga", 0.6667, 0.8333, 0.3846], ["Ga", 0.5, 0.0, 0.3846], ["Ga", 0.6667, 0.3333, 0.3846], ["Ga", 0.8333, 0.6667, 0.3846], ["Ga", 0.8333, 0.1667, 0.3846], ["N", 0.1667, 0.6667, 0.3707], ["N", 0.3333, 1.0, 0.3707], ["N", 0.1667, 0.1667, 0.3707], ["N", 0.3333, 0.5, 0.3707], ["N", 0.5, 0.8333, 0.3707], ["N", 0.5, 0.3333, 0.3707], ["N", 0.6667, 0.6667, 0.3707], ["N", 0.8333, 1.0, 0.3707], ["N", 0.6667, 0.1667, 0.3707], ["N", 0.8333, 0.5, 0.3707], ["N", 0.0, 0.8333, 0.3707], ["N", 1.0, 0.3333, 0.3707], ["H", 0.3333, 1.0, 0.3485], ["H", 0.1667, 0.1667, 0.3485], ["H", 0.3333, 0.5, 0.3485], ["H", 0.5, 0.8333, 0.3485], ["H", 0.6667, 0.6667, 0.3485], ["H", 0.6667, 0.1667, 0.3485], ["H", 0.8333, 0.5, 0.3485], ["H", 0.0, 0.8333, 0.3485], ["H", 1.0, 0.3333, 0.3485], ["Ga", 0.0021, 0.4956, 0.9994], ["Ga", 0.1691, 0.8381, 0.0082], ["Ga", 0.9985, 0.0092, 0.9965], ["Ga", 0.1755, 0.3372, 0.9993], ["Ga", 0.3357, 0.6853, 0.002], ["Ga", 0.329, 0.1692, 0.9988], ["Ga", 0.5041, 0.5138, 0.9989], ["Ga", 0.6763, 0.8365, 0.0], ["Ga", 0.4908, 0.9821, 0.0033], ["Ga", 0.6513, 0.3218, 0.999], ["Ga", 0.842, 0.6631, 0.9989], ["Ga", 0.8361, 0.1776, 0.0003], ["N", 0.1617, 0.667, 0.0155], ["N", 0.3363, 0.0051, 0.015], ["N", 0.1645, 0.1657, 0.0139], ["N", 0.3366, 0.5142, 0.0131], ["N", 0.5108, 0.8318, 0.0168], ["N", 0.4939, 0.339, 0.0132], ["N", 0.6782, 0.6706, 0.0136], ["N", 0.8354, 0.0078, 0.0136], ["N", 0.6576, 0.1587, 0.0137], ["N", 0.8295, 0.4892, 0.0125], ["N", 0.0011, 0.8398, 0.0128], ["N", 0.008, 0.3362, 0.0145], ["Ga", 0.1656, 0.6644, 0.058], ["Ga", 0.3354, 0.0031, 0.058], ["Ga", 0.1657, 0.1661, 0.056], ["Ga", 0.334, 0.5013, 0.056], ["Ga", 0.5021, 0.8329, 0.0583], ["Ga", 0.4993, 0.3345, 0.0558], ["Ga", 0.6678, 0.6669, 0.0561], ["Ga", 0.8339, 0.0013, 0.0559], ["Ga", 0.6665, 0.1664, 0.0565], ["Ga", 0.8326, 0.4981, 0.0557], ["Ga", 0.9975, 0.8346, 0.0567], ["Ga", 0.0016, 0.3335, 0.0565], ["N", 0.0, 0.5, 0.0705], ["N", 0.1667, 0.8333, 0.0705], ["N", 0.0, 0.0, 0.0705], ["N", 0.1667, 0.3333, 0.0705], ["N", 0.3333, 0.6667, 0.0705], ["N", 0.3333, 0.1667, 0.0705], ["N", 0.5, 0.5, 0.0705], ["N", 0.6667, 0.8333, 0.0705], ["N", 0.5, 0.0, 0.0705], ["N", 0.6667, 0.3333, 0.0705], ["N", 0.8333, 0.6667, 0.0705], ["N", 0.8333, 0.1667, 0.0705], ["Ga", 0.0, 0.5, 0.1131], ["Ga", 0.1667, 0.8333, 0.1131], ["Ga", 0.0, 0.0, 0.1131], ["Ga", 0.1667, 0.3333, 0.1131], ["Ga", 0.3333, 0.6667, 0.1131], ["Ga", 0.3333, 0.1667, 0.1131], ["Ga", 0.5, 0.5, 0.1131], ["Ga", 0.6667, 0.8333, 0.1131], ["Ga", 0.5, 0.0, 0.1131], ["Ga", 0.6667, 0.3333, 0.1131], ["Ga", 0.8333, 0.6667, 0.1131], ["Ga", 0.8333, 0.1667, 0.1131], ["N", 0.1667, 0.6667, 0.127], ["N", 0.3333, 1.0, 0.127], ["N", 0.1667, 0.1667, 0.127], ["N", 0.3333, 0.5, 0.127], ["N", 0.5, 0.8333, 0.127], ["N", 0.5, 0.3333, 0.127], ["N", 0.6667, 0.6667, 0.127], ["N", 0.8333, 1.0, 0.127], ["N", 0.6667, 0.1667, 0.127], ["N", 0.8333, 0.5, 0.127], ["N", 0.0, 0.8333, 0.127], ["N", 1.0, 0.3333, 0.127], ["Ga", 0.1667, 0.6667, 0.1696], ["Ga", 0.3333, 1.0, 0.1696], ["Ga", 0.1667, 0.1667, 0.1696], ["Ga", 0.3333, 0.5, 0.1696], ["Ga", 0.5, 0.8333, 0.1696], ["Ga", 0.5, 0.3333, 0.1696], ["Ga", 0.6667, 0.6667, 0.1696], ["Ga", 0.8333, 1.0, 0.1696], ["Ga", 0.6667, 0.1667, 0.1696], ["Ga", 0.8333, 0.5, 0.1696], ["Ga", 0.0, 0.8333, 0.1696], ["Ga", 1.0, 0.3333, 0.1696], ["N", 0.0, 0.5, 0.1835], ["N", 0.1667, 0.8333, 0.1835], ["N", 0.0, 0.0, 0.1835], ["N", 0.1667, 0.3333, 0.1835], ["N", 0.3333, 0.6667, 0.1835], ["N", 0.3333, 0.1667, 0.1835], ["N", 0.5, 0.5, 0.1835], ["N", 0.6667, 0.8333, 0.1835], ["N", 0.5, 0.0, 0.1835], ["N", 0.6667, 0.3333, 0.1835], ["N", 0.8333, 0.6667, 0.1835], ["N", 0.8333, 0.1667, 0.1835], ["Ga", 0.0, 0.5, 0.2261], ["Ga", 0.1667, 0.8333, 0.2261], ["Ga", 0.0, 0.0, 0.2261], ["Ga", 0.1667, 0.3333, 0.2261], ["Ga", 0.3333, 0.6667, 0.2261], ["Ga", 0.3333, 0.1667, 0.2261], ["Ga", 0.5, 0.5, 0.2261], ["Ga", 0.6667, 0.8333, 0.2261], ["Ga", 0.5, 0.0, 0.2261], ["Ga", 0.6667, 0.3333, 0.2261], ["Ga", 0.8333, 0.6667, 0.2261], ["Ga", 0.8333, 0.1667, 0.2261], ["N", 0.1667, 0.6667, 0.2401], ["N", 0.3333, 1.0, 0.2401], ["N", 0.1667, 0.1667, 0.2401], ["N", 0.3333, 0.5, 0.2401], ["N", 0.5, 0.8333, 0.2401], ["N", 0.5, 0.3333, 0.2401], ["N", 0.6667, 0.6667, 0.2401], ["N", 0.8333, 1.0, 0.2401], ["N", 0.6667, 0.1667, 0.2401], ["N", 0.8333, 0.5, 0.2401], ["N", 0.0, 0.8333, 0.2401], ["N", 1.0, 0.3333, 0.2401], ["H", 0.3333, 1.0, 0.2623], ["H", 0.1667, 0.1667, 0.2623], ["H", 0.3333, 0.5, 0.2623], ["H", 0.5, 0.8333, 0.2623], ["H", 0.6667, 0.6667, 0.2623], ["H", 0.6667, 0.1667, 0.2623], ["H", 0.8333, 0.5, 0.2623], ["H", 0.0, 0.8333, 0.2623], ["H", 1.0, 0.3333, 0.2623], ["O", 0.5985, 0.727, 0.9001], ["Sm", 0.5205, 0.6581, 0.6775], ["O", 0.6711, 0.8392, 0.9599], ["O", 0.4563, 0.1867, 0.8983], ["O", 0.1877, 0.1256, 0.7939], ["O", 0.9053, 0.4911, 0.853], ["O", 0.8885, 0.0658, 0.8959], ["Sm", 0.3039, 0.024, 0.8665], ["Sm", 0.8624, 0.2256, 0.8658], ["O", 0.6672, 0.3097, 0.6529], ["Sm", 0.7637, 0.8704, 0.8644], ["Sm", 0.865, 0.4348, 0.8076], ["Sm", 0.1992, 0.4527, 0.7998], ["O", 0.8434, 0.2286, 0.9618], ["O", 0.2865, 0.5171, 0.8474], ["O", 0.06, 0.5045, 0.7059], ["O", 0.2763, 0.8059, 0.7052], ["O", 0.6449, 0.986, 0.7195], ["O", 0.3682, 0.0977, 0.7079], ["O", 0.2254, 0.896, 0.7602], ["O", 0.5608, 0.9655, 0.9232], ["Sm", 0.6344, 0.0601, 0.808], ["O", 0.0518, 0.2805, 0.7663], ["Sm", 0.838, 0.1644, 0.743], ["O", 0.3179, 0.1422, 0.9595], ["O", 0.6657, 0.4343, 0.8018], ["O", 0.1558, 0.3704, 0.6514], ["Sm", 0.4458, 0.0696, 0.9348], ["Sm", 0.1753, 0.6463, 0.6695], ["O", 0.6542, 0.4706, 0.9149], ["Sm", 0.8209, 0.9844, 0.6806], ["O", 0.3605, 0.8245, 0.9711], ["Sm", 0.8106, 0.6785, 0.7245], ["O", 0.7045, 0.5815, 0.8574], ["O", 0.0018, 0.7356, 0.7033], ["O", 0.2564, 0.648, 0.9154], ["O", 0.0421, 0.2672, 0.8299], ["Sm", 0.1522, 0.4279, 0.9292], ["Sm", 0.1982, 0.2944, 0.8639], ["Sm", 0.9687, 0.0705, 0.8045], ["Sm", 0.137, 0.5806, 0.8637], ["O", 0.3119, 0.1665, 0.6538], ["O", 0.6731, 0.8305, 0.6503], ["O", 0.3958, 0.4472, 0.7912], ["O", 0.2114, 0.5818, 0.7614], ["O", 0.2207, 0.9302, 0.9165], ["O", 0.3263, 0.4129, 0.904], ["Sm", 0.4192, 0.2644, 0.806], ["Sm", 0.1672, 0.4212, 0.7289], ["O", 0.4759, 0.8928, 0.7764], ["O", 0.5241, 0.5504, 0.9593], ["Sm", 0.1173, 0.7186, 0.9357], ["O", 0.8853, 0.6619, 0.96], ["O", 0.1488, 0.0812, 0.8729], ["O", 0.629, 0.4708, 0.7153], ["Sm", 0.4339, 0.3513, 0.9349], ["Sm", 0.8108, 0.4095, 0.9351], ["Sm", 0.687, 0.3627, 0.7512], ["Sm", 0.7309, 0.6803, 0.9315], ["O", 0.3665, 0.6756, 0.6503], ["O", 0.8906, 0.8376, 0.8295], ["O", 0.755, 0.2402, 0.7788], ["O", 0.7534, 0.2651, 0.9013], ["Sm", 0.6458, 0.3581, 0.8702], ["O", 0.8186, 0.1441, 0.6509], ["O", 0.424, 0.3308, 0.8518], ["Sm", 0.9381, 0.7045, 0.8645], ["O", 0.9665, 0.0127, 0.9574], ["O", 0.6075, 0.2841, 0.9601], ["O", 0.4581, 0.2542, 0.7593], ["O", 0.9698, 0.2149, 0.7027], ["O", 0.668, 0.665, 0.7624], ["Sm", 0.0637, 0.0079, 0.9162], ["O", 0.1841, 0.8265, 0.6476], ["O", 0.9782, 0.5096, 0.648], ["O", 0.74, 0.2723, 0.7168], ["Sm", 0.1512, 0.2105, 0.6776], ["O", 0.2909, 0.3152, 0.7172], ["Sm", 0.4705, 0.7527, 0.9331], ["O", 0.0635, 0.3683, 0.8872], ["Sm", 0.0999, 0.6745, 0.7384], ["O", 0.8854, 0.5669, 0.7597], ["O", 0.5102, 0.4816, 0.654], ["O", 0.1747, 0.8006, 0.8542], ["Sm", 0.4891, 0.5599, 0.8661], ["O", 0.1138, 0.5914, 0.814], ["Sm", 0.6961, 0.6503, 0.8092], ["Sm", 0.8701, 0.3303, 0.6773], ["O", 0.7057, 0.2422, 0.8379], ["O", 0.4263, 0.6148, 0.7223], ["Sm", 0.5078, 0.3013, 0.6807], ["O", 0.0411, 0.5121, 0.9599], ["O", 0.9758, 0.5981, 0.9045], ["O", 0.7152, 0.7893, 0.7068], ["O", 0.7846, 0.9902, 0.7749], ["Sm", 0.1648, 0.9321, 0.6843], ["Sm", 0.274, 0.8296, 0.8008], ["Sm", 0.4686, 0.4685, 0.7461], ["O", 0.0702, 0.0277, 0.7124], ["Sm", 0.2282, 0.109, 0.7461], ["O", 0.7794, 0.0361, 0.8371], ["Sm", 0.7812, 0.0491, 0.9353], ["Sm", 0.4342, 0.9692, 0.7297], ["O", 0.2258, 0.3417, 0.9614], ["Sm", 0.6044, 0.8158, 0.7489], ["O", 0.8953, 0.8154, 0.8996], ["O", 0.5873, 0.7291, 0.835], ["O", 0.005, 0.0042, 0.6537], ["O", 0.4106, 0.0388, 0.823]]}, "structure_after_r2scan": {"lattice_angstrom": [[9.567, 5.524, 0.0], [-9.567, 5.524, 0.0], [0.0, 0.0, 45.939]], "sites_fractional": [["Ga", 0.997, 0.4977, 0.6105], ["Ga", 0.1686, 0.8277, 0.6097], ["Ga", 0.9977, 0.9993, 0.6122], ["Ga", 0.1672, 0.3446, 0.6104], ["Ga", 0.3363, 0.6661, 0.61], ["Ga", 0.329, 0.1659, 0.6119], ["Ga", 0.499, 0.4881, 0.6105], ["Ga", 0.6683, 0.8349, 0.6092], ["Ga", 0.5, 0.9996, 0.6036], ["Ga", 0.6638, 0.3282, 0.6117], ["Ga", 0.832, 0.6644, 0.6037], ["Ga", 0.8336, 0.1625, 0.6107], ["N", 0.1668, 0.6616, 0.5957], ["N", 0.332, 0.9999, 0.5965], ["N", 0.163, 0.1691, 0.5977], ["N", 0.3397, 0.5016, 0.5959], ["N", 0.5011, 0.834, 0.5952], ["N", 0.4979, 0.3243, 0.5959], ["N", 0.6638, 0.6625, 0.5962], ["N", 0.8355, 0.9981, 0.5957], ["N", 0.6682, 0.1649, 0.5958], ["N", 0.8288, 0.4964, 0.5961], ["N", 0.0012, 0.8332, 0.5971], ["N", 0.996, 0.3322, 0.5959], ["Ga", 0.1666, 0.6653, 0.5542], ["Ga", 0.3323, 0.001, 0.5538], ["Ga", 0.166, 0.1676, 0.5552], ["Ga", 0.334, 0.4998, 0.5542], ["Ga", 0.4999, 0.8321, 0.5532], ["Ga", 0.4996, 0.3319, 0.5544], ["Ga", 0.6645, 0.6656, 0.5537], ["Ga", 0.8345, 0.0006, 0.5542], ["Ga", 0.6687, 0.1681, 0.5537], ["Ga", 0.8329, 0.4978, 0.5537], ["Ga", 0.0014, 0.8354, 0.5539], ["Ga", 0.9998, 0.3331, 0.5543], ["N", 0.0, 0.5, 0.5403], ["N", 0.1667, 0.8333, 0.5403], ["N", 0.0, 0.0, 0.5403], ["N", 0.1667, 0.3333, 0.5403], ["N", 0.3333, 0.6667, 0.5403], ["N", 0.3333, 0.1667, 0.5403], ["N", 0.5, 0.5, 0.5403], ["N", 0.6667, 0.8333, 0.5403], ["N", 0.5, 0.0, 0.5403], ["N", 0.6667, 0.3333, 0.5403], ["N", 0.8333, 0.6667, 0.5403], ["N", 0.8333, 0.1667, 0.5403], ["Ga", 0.0, 0.5, 0.4977], ["Ga", 0.1667, 0.8333, 0.4977], ["Ga", 0.0, 0.0, 0.4977], ["Ga", 0.1667, 0.3333, 0.4977], ["Ga", 0.3333, 0.6667, 0.4977], ["Ga", 0.3333, 0.1667, 0.4977], ["Ga", 0.5, 0.5, 0.4977], ["Ga", 0.6667, 0.8333, 0.4977], ["Ga", 0.5, 0.0, 0.4977], ["Ga", 0.6667, 0.3333, 0.4977], ["Ga", 0.8333, 0.6667, 0.4977], ["Ga", 0.8333, 0.1667, 0.4977], ["N", 0.1667, 0.6667, 0.4838], ["N", 0.3333, 1.0, 0.4838], ["N", 0.1667, 0.1667, 0.4838], ["N", 0.3333, 0.5, 0.4838], ["N", 0.5, 0.8333, 0.4838], ["N", 0.5, 0.3333, 0.4838], ["N", 0.6667, 0.6667, 0.4838], ["N", 0.8333, 1.0, 0.4838], ["N", 0.6667, 0.1667, 0.4838], ["N", 0.8333, 0.5, 0.4838], ["N", 0.0, 0.8333, 0.4838], ["N", 1.0, 0.3333, 0.4838], ["Ga", 0.1667, 0.6667, 0.4412], ["Ga", 0.3333, 1.0, 0.4412], ["Ga", 0.1667, 0.1667, 0.4412], ["Ga", 0.3333, 0.5, 0.4412], ["Ga", 0.5, 0.8333, 0.4412], ["Ga", 0.5, 0.3333, 0.4412], ["Ga", 0.6667, 0.6667, 0.4412], ["Ga", 0.8333, 1.0, 0.4412], ["Ga", 0.6667, 0.1667, 0.4412], ["Ga", 0.8333, 0.5, 0.4412], ["Ga", 0.0, 0.8333, 0.4412], ["Ga", 1.0, 0.3333, 0.4412], ["N", 0.0, 0.5, 0.4272], ["N", 0.1667, 0.8333, 0.4272], ["N", 0.0, 0.0, 0.4272], ["N", 0.1667, 0.3333, 0.4272], ["N", 0.3333, 0.6667, 0.4272], ["N", 0.3333, 0.1667, 0.4272], ["N", 0.5, 0.5, 0.4272], ["N", 0.6667, 0.8333, 0.4272], ["N", 0.5, 0.0, 0.4272], ["N", 0.6667, 0.3333, 0.4272], ["N", 0.8333, 0.6667, 0.4272], ["N", 0.8333, 0.1667, 0.4272], ["Ga", 0.0, 0.5, 0.3846], ["Ga", 0.1667, 0.8333, 0.3846], ["Ga", 0.0, 0.0, 0.3846], ["Ga", 0.1667, 0.3333, 0.3846], ["Ga", 0.3333, 0.6667, 0.3846], ["Ga", 0.3333, 0.1667, 0.3846], ["Ga", 0.5, 0.5, 0.3846], ["Ga", 0.6667, 0.8333, 0.3846], ["Ga", 0.5, 0.0, 0.3846], ["Ga", 0.6667, 0.3333, 0.3846], ["Ga", 0.8333, 0.6667, 0.3846], ["Ga", 0.8333, 0.1667, 0.3846], ["N", 0.1667, 0.6667, 0.3707], ["N", 0.3333, 1.0, 0.3707], ["N", 0.1667, 0.1667, 0.3707], ["N", 0.3333, 0.5, 0.3707], ["N", 0.5, 0.8333, 0.3707], ["N", 0.5, 0.3333, 0.3707], ["N", 0.6667, 0.6667, 0.3707], ["N", 0.8333, 1.0, 0.3707], ["N", 0.6667, 0.1667, 0.3707], ["N", 0.8333, 0.5, 0.3707], ["N", 0.0, 0.8333, 0.3707], ["N", 1.0, 0.3333, 0.3707], ["H", 0.3333, 1.0, 0.3485], ["H", 0.1667, 0.1667, 0.3485], ["H", 0.3333, 0.5, 0.3485], ["H", 0.5, 0.8333, 0.3485], ["H", 0.6667, 0.6667, 0.3485], ["H", 0.6667, 0.1667, 0.3485], ["H", 0.8333, 0.5, 0.3485], ["H", 0.0, 0.8333, 0.3485], ["H", 1.0, 0.3333, 0.3485], ["Ga", 0.0026, 0.498, 0.0011], ["Ga", 0.1714, 0.8392, 0.0085], ["Ga", 0.9955, 0.9991, 0.9987], ["Ga", 0.1708, 0.3329, 0.9991], ["Ga", 0.3345, 0.6849, 0.0025], ["Ga", 0.3256, 0.1697, 0.9991], ["Ga", 0.5049, 0.52, 0.0001], ["Ga", 0.6749, 0.8435, 0.0003], ["Ga", 0.4877, 0.9804, 0.003], ["Ga", 0.6492, 0.3222, 0.0005], ["Ga", 0.8423, 0.6622, 0.0013], ["Ga", 0.8367, 0.1786, 0.0003], ["N", 0.1636, 0.6689, 0.0164], ["N", 0.3366, 0.0082, 0.0154], ["N", 0.1608, 0.1633, 0.0145], ["N", 0.3323, 0.5111, 0.0131], ["N", 0.5076, 0.831, 0.0173], ["N", 0.4915, 0.3413, 0.0136], ["N", 0.6801, 0.6768, 0.0139], ["N", 0.8369, 0.0105, 0.0142], ["N", 0.6562, 0.1573, 0.0135], ["N", 0.8275, 0.487, 0.014], ["N", 0.0021, 0.8355, 0.0151], ["N", 0.0076, 0.337, 0.015], ["Ga", 0.1659, 0.6649, 0.0584], ["Ga", 0.3357, 0.0036, 0.058], ["Ga", 0.1653, 0.166, 0.0562], ["Ga", 0.3327, 0.5007, 0.0559], ["Ga", 0.5017, 0.8329, 0.0584], ["Ga", 0.4984, 0.3346, 0.056], ["Ga", 0.6683, 0.6682, 0.0563], ["Ga", 0.8341, 0.0018, 0.0561], ["Ga", 0.6661, 0.1656, 0.0562], ["Ga", 0.8324, 0.4977, 0.0564], ["Ga", 0.9984, 0.8343, 0.0575], ["Ga", 0.0016, 0.3333, 0.0566], ["N", 0.0, 0.5, 0.0705], ["N", 0.1667, 0.8333, 0.0705], ["N", 0.0, 0.0, 0.0705], ["N", 0.1667, 0.3333, 0.0705], ["N", 0.3333, 0.6667, 0.0705], ["N", 0.3333, 0.1667, 0.0705], ["N", 0.5, 0.5, 0.0705], ["N", 0.6667, 0.8333, 0.0705], ["N", 0.5, 0.0, 0.0705], ["N", 0.6667, 0.3333, 0.0705], ["N", 0.8333, 0.6667, 0.0705], ["N", 0.8333, 0.1667, 0.0705], ["Ga", 0.0, 0.5, 0.1131], ["Ga", 0.1667, 0.8333, 0.1131], ["Ga", 0.0, 0.0, 0.1131], ["Ga", 0.1667, 0.3333, 0.1131], ["Ga", 0.3333, 0.6667, 0.1131], ["Ga", 0.3333, 0.1667, 0.1131], ["Ga", 0.5, 0.5, 0.1131], ["Ga", 0.6667, 0.8333, 0.1131], ["Ga", 0.5, 0.0, 0.1131], ["Ga", 0.6667, 0.3333, 0.1131], ["Ga", 0.8333, 0.6667, 0.1131], ["Ga", 0.8333, 0.1667, 0.1131], ["N", 0.1667, 0.6667, 0.127], ["N", 0.3333, 1.0, 0.127], ["N", 0.1667, 0.1667, 0.127], ["N", 0.3333, 0.5, 0.127], ["N", 0.5, 0.8333, 0.127], ["N", 0.5, 0.3333, 0.127], ["N", 0.6667, 0.6667, 0.127], ["N", 0.8333, 1.0, 0.127], ["N", 0.6667, 0.1667, 0.127], ["N", 0.8333, 0.5, 0.127], ["N", 0.0, 0.8333, 0.127], ["N", 1.0, 0.3333, 0.127], ["Ga", 0.1667, 0.6667, 0.1696], ["Ga", 0.3333, 1.0, 0.1696], ["Ga", 0.1667, 0.1667, 0.1696], ["Ga", 0.3333, 0.5, 0.1696], ["Ga", 0.5, 0.8333, 0.1696], ["Ga", 0.5, 0.3333, 0.1696], ["Ga", 0.6667, 0.6667, 0.1696], ["Ga", 0.8333, 1.0, 0.1696], ["Ga", 0.6667, 0.1667, 0.1696], ["Ga", 0.8333, 0.5, 0.1696], ["Ga", 0.0, 0.8333, 0.1696], ["Ga", 1.0, 0.3333, 0.1696], ["N", 0.0, 0.5, 0.1835], ["N", 0.1667, 0.8333, 0.1835], ["N", 0.0, 0.0, 0.1835], ["N", 0.1667, 0.3333, 0.1835], ["N", 0.3333, 0.6667, 0.1835], ["N", 0.3333, 0.1667, 0.1835], ["N", 0.5, 0.5, 0.1835], ["N", 0.6667, 0.8333, 0.1835], ["N", 0.5, 0.0, 0.1835], ["N", 0.6667, 0.3333, 0.1835], ["N", 0.8333, 0.6667, 0.1835], ["N", 0.8333, 0.1667, 0.1835], ["Ga", 0.0, 0.5, 0.2261], ["Ga", 0.1667, 0.8333, 0.2261], ["Ga", 0.0, 0.0, 0.2261], ["Ga", 0.1667, 0.3333, 0.2261], ["Ga", 0.3333, 0.6667, 0.2261], ["Ga", 0.3333, 0.1667, 0.2261], ["Ga", 0.5, 0.5, 0.2261], ["Ga", 0.6667, 0.8333, 0.2261], ["Ga", 0.5, 0.0, 0.2261], ["Ga", 0.6667, 0.3333, 0.2261], ["Ga", 0.8333, 0.6667, 0.2261], ["Ga", 0.8333, 0.1667, 0.2261], ["N", 0.1667, 0.6667, 0.2401], ["N", 0.3333, 1.0, 0.2401], ["N", 0.1667, 0.1667, 0.2401], ["N", 0.3333, 0.5, 0.2401], ["N", 0.5, 0.8333, 0.2401], ["N", 0.5, 0.3333, 0.2401], ["N", 0.6667, 0.6667, 0.2401], ["N", 0.8333, 1.0, 0.2401], ["N", 0.6667, 0.1667, 0.2401], ["N", 0.8333, 0.5, 0.2401], ["N", 0.0, 0.8333, 0.2401], ["N", 1.0, 0.3333, 0.2401], ["H", 0.3333, 1.0, 0.2623], ["H", 0.1667, 0.1667, 0.2623], ["H", 0.3333, 0.5, 0.2623], ["H", 0.5, 0.8333, 0.2623], ["H", 0.6667, 0.6667, 0.2623], ["H", 0.6667, 0.1667, 0.2623], ["H", 0.8333, 0.5, 0.2623], ["H", 0.0, 0.8333, 0.2623], ["H", 1.0, 0.3333, 0.2623], ["O", 0.6293, 0.7598, 0.9014], ["Sm", 0.5091, 0.6362, 0.672], ["O", 0.6663, 0.8701, 0.9612], ["O", 0.4576, 0.2136, 0.9024], ["O", 0.2166, 0.0828, 0.8004], ["O", 0.9358, 0.5025, 0.8525], ["O", 0.9213, 0.1033, 0.9006], ["Sm", 0.3103, 0.0469, 0.8678], ["Sm", 0.884, 0.2641, 0.8644], ["O", 0.6625, 0.3004, 0.6501], ["Sm", 0.8014, 0.9039, 0.8679], ["Sm", 0.8739, 0.4571, 0.8057], ["Sm", 0.2251, 0.4741, 0.8009], ["O", 0.851, 0.242, 0.9628], ["O", 0.3182, 0.5515, 0.8462], ["O", 0.0338, 0.4828, 0.7111], ["O", 0.328, 0.794, 0.7135], ["O", 0.656, 0.9821, 0.722], ["O", 0.3267, 0.0772, 0.7054], ["O", 0.2155, 0.9057, 0.7565], ["O", 0.5362, 0.956, 0.9168], ["Sm", 0.6442, 0.0536, 0.8099], ["O", 0.0861, 0.2334, 0.7659], ["Sm", 0.8528, 0.1154, 0.7481], ["O", 0.301, 0.1397, 0.9601], ["O", 0.673, 0.4554, 0.7941], ["O", 0.1735, 0.3873, 0.6491], ["Sm", 0.4441, 0.0732, 0.9367], ["Sm", 0.1748, 0.6488, 0.6753], ["O", 0.6662, 0.5011, 0.9158], ["Sm", 0.8045, 0.9726, 0.6828], ["O", 0.3618, 0.8354, 0.9718], ["Sm", 0.8313, 0.7162, 0.7265], ["O", 0.7184, 0.5877, 0.8526], ["O", 0.023, 0.7239, 0.7035], ["O", 0.2481, 0.6628, 0.9156], ["O", 0.0687, 0.2929, 0.8297], ["Sm", 0.1374, 0.4343, 0.9307], ["Sm", 0.2228, 0.3199, 0.8652], ["Sm", 0.007, 0.0792, 0.8102], ["Sm", 0.1695, 0.6142, 0.8645], ["O", 0.3069, 0.1595, 0.651], ["O", 0.6712, 0.8291, 0.6477], ["O", 0.3898, 0.4213, 0.7912], ["O", 0.2586, 0.5787, 0.7585], ["O", 0.231, 0.9485, 0.9151], ["O", 0.3472, 0.4581, 0.9066], ["Sm", 0.4571, 0.2688, 0.8064], ["Sm", 0.1638, 0.3986, 0.7279], ["O", 0.4689, 0.9113, 0.7768], ["O", 0.5226, 0.5745, 0.9616], ["Sm", 0.112, 0.7394, 0.9373], ["O", 0.883, 0.6521, 0.963], ["O", 0.1405, 0.0933, 0.872], ["O", 0.6459, 0.4821, 0.7149], ["Sm", 0.4431, 0.3705, 0.9366], ["Sm", 0.8137, 0.4282, 0.9384], ["Sm", 0.7112, 0.369, 0.7472], ["Sm", 0.7586, 0.7292, 0.9376], ["O", 0.3609, 0.6875, 0.6487], ["O", 0.9161, 0.8551, 0.8318], ["O", 0.7847, 0.2416, 0.7766], ["O", 0.7534, 0.2615, 0.9043], ["Sm", 0.6485, 0.3675, 0.8726], ["O", 0.8317, 0.1478, 0.6496], ["O", 0.4388, 0.3385, 0.8534], ["Sm", 0.9474, 0.714, 0.866], ["O", 0.9535, 0.9506, 0.9607], ["O", 0.6019, 0.291, 0.9618], ["O", 0.4674, 0.2338, 0.7563], ["O", 0.9648, 0.2047, 0.7028], ["O", 0.6357, 0.6731, 0.7599], ["Sm", 0.09, 0.0496, 0.9218], ["O", 0.1813, 0.8216, 0.6483], ["O", 0.979, 0.5036, 0.6492], ["O", 0.6515, 0.2282, 0.7086], ["Sm", 0.1472, 0.2132, 0.6728], ["O", 0.2836, 0.2878, 0.7134], ["Sm", 0.4637, 0.7437, 0.9323], ["O", 0.0875, 0.3982, 0.8857], ["Sm", 0.1231, 0.6774, 0.7446], ["O", 0.8959, 0.589, 0.7603], ["O", 0.5133, 0.4643, 0.6494], ["O", 0.1807, 0.8224, 0.8533], ["Sm", 0.5208, 0.5878, 0.867], ["O", 0.1265, 0.6259, 0.8057], ["Sm", 0.7191, 0.7001, 0.805], ["Sm", 0.8513, 0.3193, 0.6786], ["O", 0.7107, 0.2656, 0.8355], ["O", 0.3931, 0.5629, 0.7137], ["Sm", 0.5038, 0.2873, 0.682], ["O", 0.0471, 0.5283, 0.9626], ["O", 0.9744, 0.5957, 0.9062], ["O", 0.6821, 0.7618, 0.7035], ["O", 0.8072, 0.9652, 0.7836], ["Sm", 0.1334, 0.9289, 0.6825], ["Sm", 0.2653, 0.8815, 0.8026], ["Sm", 0.4721, 0.4545, 0.7452], ["O", 0.9908, 0.9658, 0.718], ["Sm", 0.204, 0.101, 0.7477], ["O", 0.811, 0.0666, 0.8402], ["Sm", 0.7593, 0.0731, 0.9307], ["Sm", 0.457, 0.0168, 0.7309], ["O", 0.2052, 0.3232, 0.9605], ["Sm", 0.5092, 0.7668, 0.7411], ["O", 0.9259, 0.8379, 0.9038], ["O", 0.6156, 0.7689, 0.8368], ["O", 0.9977, 0.9939, 0.6525], ["O", 0.4414, 0.0558, 0.8278]]}, "definitions": "The barrier for holes is the channel's valence edge less the insulator's, and that for electrons is the insulator's conduction edge less the channel's. By our own rule, the glass's valence edge passes over one filled level for every 20 anions, which in oxides usually puts it 0.2 to 0.7 eV under the highest, and with nitrogen can put it further. Its conduction edge passes over up to as many empty levels that are spread over fewer than ten atoms.", "run_times": ["r²SCAN and HSE06 on the channel's crystal in our DFT code (4 atoms): 11 s on 16 vCPUs (Intel Xeon).", "melt, quench and vibrations of the glass with PET-MAD, 6 runs (95 atoms): 1,280 to 1,773 s each on 4 vCPUs (AMD EPYC).", "r²SCAN relaxation of the glass in our DFT code, 6 runs (95 atoms): 160 to 521 s each on 16 vCPUs (AMD EPYC, Intel Xeon).", "levels of the glass in our DFT code, once with HSE06 and twice with dielectric-dependent PBE0, 6 runs (95 atoms): 225 to 435 s each on 16 vCPUs (AMD EPYC, Intel Xeon).", "melt and quench of the insulator on the channel with PET-MAD, 10 runs (277 atoms): 1,149 to 1,842 s each on 16 vCPUs (AMD EPYC).", "r²SCAN relaxation of the stack in our DFT code, 10 runs (367 atoms): 485 to 1,009 s each on 16 vCPUs (AMD EPYC, Intel Xeon)."]}